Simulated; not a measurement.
{"formula": "Ca2Rh2In3", "space_group": "C2/m", "property": "orbital make-up of the electronic states", "method": {"name": "r²SCAN, with Löwdin's projections of the states", "program": "our DFT code", "known_error": "In our tests on 61 crystals, our DFT code and VASP agreed within 0.05 eV on a centre and 1 point on a share nine times in ten, but another choice of orbitals often changes a share by 10 to 60% of itself, and typically moves a centre by 0.1 eV, or by 0.3 for an early metal's d and 0.7 for a metal's p."}, "notes": ["Our DFT code projects the states on free atoms' orbitals, made orthogonal by Löwdin's method, and our own script averages over energy, so counts and shares are approximate.", "A shell's centre is the mean energy of the middle 80% of its filled states, over all its element's atoms, and its marks are the means around their 10% and 90% points. Its count includes its share of the bonds, so a formally empty shell has one too.", "Energies are from the Fermi level, and states are counted down to −12 eV, or −17 for In 5s and In 5p. A shell may have gaps between its marks, so its centre is a mean and needn't be a level. Weight in a distant band can pull a mark far out, and the centre too.", "Densities of states are of both spins, and are converged to about 5%, except beside narrow peaks and in dips. Those at the Fermi level are averaged over about 0.1 eV, so beside a steep edge they take in its tail.", "The rest of the states lies in shells that aren't named, such as most elements' outer s, or in no orbital, as between the atoms. Most metals' empty p shells aren't projected on, so their neighbours' counts and shares take in part of that weight.", "The empty d shell of Ca is projected on for the shares, and not for the counts.", "The d shell of Ca is wide enough to take in part of the neighbours' states, so its weight at the Fermi level can be too high.", "These states are calculated without spin–orbit coupling, which would split In 5p."], "values": {"filled_shells": {"Rh 4d": {"electrons_per_atom": 8.7, "centre_eV": -2.01, "lower_mark_eV": -3.3, "upper_mark_eV": -1.0}, "In 5s": {"electrons_per_atom": 1.2, "centre_eV": -5.8, "lower_mark_eV": -7.9, "upper_mark_eV": -1.8}, "In 5p": {"electrons_per_atom": 2.3, "centre_eV": -2.69, "lower_mark_eV": -6.1, "upper_mark_eV": -0.5}}, "states_at_the_fermi_level_per_eV_per_atom": 0.42, "mean_states_per_eV_per_atom_in_ranges_from_the_fermi_level": {"−1.5 to 0 eV": 0.62, "−0.3 to 0 eV": 0.41, "0 to 0.3 eV": 0.39, "0 to 1.5 eV": 0.46}, "shares_at_the_fermi_level_percent": {"In 5p": 41, "Rh 4d": 25, "Ca 3d": 16, "In 5s": 6, "the rest": 12}, "states_at_the_fermi_level_per_eV_per_atom_of_its_element": {"Ca 3d": 0.23, "Rh 4d": 0.37, "In 5s": 0.057, "In 5p": 0.39}}, "structure": {"cell": {"a": 10.407, "b": 4.231, "c": 7.678, "beta": 112.92}, "sites": [["Ca", "4i", 0.3525, 0, 0.216], ["Rh", "4i", 0.3693, 0, 0.7953], ["In", "2a", 0, 0, 0], ["In", "4i", 0.1362, 0, 0.4485]], "relaxed_in": "r²SCAN", "starting_structure": "a calculated one from the Alexandria database"}, "ground_state": {"method": "r²SCAN", "program": "our DFT code", "energy_above_hull_meV_per_atom": 4, "magnetic_order": "none"}, "notes_on_the_results": {"notes": ["Within 1.5 eV of the Fermi level the density of states, per eV and atom and averaged over about 0.1 eV, is highest (1.10) at the lower end of that range. Within 1.5 eV of the Fermi level it is lowest (0.38) at +0.65 eV."]}, "run_times": {"this_property": ["Our DFT code, r²SCAN single point with density of states, 2 runs (7 atoms, 405 k-points, 2,890-point k-mesh for the density of states): 28 to 36 s each on 16 vCPUs (AMD EPYC).", "Of these, the runs added for the analysis of the shells (methods run: r²SCAN) used 7.5 vCPU-minutes.", "Of these, the runs added for the analysis of the Fermi level (methods run: r²SCAN) used 9.6 vCPU-minutes.", "A calculation may also rest on runs that weren't added for it."]}}